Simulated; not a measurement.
{"formula": "La3PI3", "space_group": "I4_132", "property": "optical response and colour of a metal", "method": {"name": "r²SCAN+rVV10", "program": "dft", "known_error": "In our tests on 21 metals, its reflectance near 633 nm missed the measured one by 4 percentage points in the median, but by 19 to 28 in copper, TiN and AuAl₂, and in an earlier test by 38 in VN."}, "notes": ["The spectrum is that of independent particles, without local fields or spin–orbit coupling. The free electrons' damping isn't calculated, but taken as 0.1 eV. The transitions between bands are smeared by 0.1 eV, and their lifetimes, which would smooth peaks and dips, are left out.", "A reflectance is a flat surface's at normal incidence, and the colour is that of its mirror reflection in daylight. They and ε are means over polarisations. The film is free-standing and has that mean ε, and the sunlight is AM1.5G. The sphere is far smaller than the wavelength, and a value for a range is a mean over photon energy. The dip is the lowest clear local minimum from 390 to 750 nm, and its place is only rough.", "r²SCAN+rVV10 misplaces the f levels of La, so the transitions from or to them are unreliable.", "The lowest plasmon is taken as the first energy at which ε₁ rises through zero with an ε₂ under 2, or under 5 if that zero is sharp. The strongest peak of energy loss can lie far higher. Over 8 eV ε₁ often grazes zero, so the plasmon can be many eV wide, and another zero could have counted. Its energy hasn't been tested against measurement."], "values": {"unscreened_plasma_energy_of_free_electrons_eV": 1.7, "lowest_plasmon_eV": 14.48, "interband_onset_eV": null, "reflectance_percent": {"450 nm": 17, "550 nm": 14, "633 nm": 16, "650 nm": 18}, "permittivity_at_633_nm": {"ε1": 1.2, "ε2": 2.7}, "dip_in_reflectance": {"wavelength_nm": 590, "reflectance_percent": 13}, "interband_ε2": {"0.5 eV": 30, "0.75 eV": 14, "1 eV": 18, "1.25 eV": 11, "1.5 eV": 6.3, "2 eV": 2.5, "3 eV": 3.1, "5 eV": 5.3}, "colour_CIELAB": {"L*": 44, "a*": 3, "b*": -7, "C*": 7}, "sunlight_absorbed_by_an_opaque_piece_percent": 66, "daylight_through_a_10_nm_film_percent": 76, "absorption_of_a_small_sphere_in_water_um2_per_um3": {"400 to 700 nm": 15, "700 to 1350 nm": 18}, "mean_interband_ε2_from_800_to_2500_nm": 15}, "structure": {"cell": {"a": 12.458}, "sites": [["La", "24g", 0.125, 0.1078, 0.3578], ["P", "8a", 0.125, 0.125, 0.125], ["I", "24h", 0.125, 0.3863, 0.8637]], "relaxed_in": "r²SCAN+rVV10", "starting_structure": "a measured one from the Crystallography Open Database"}, "ground_state": {"method": "r²SCAN+rVV10", "program": "dft", "energy_above_hull_meV_per_atom": 0, "magnetic_order": "none"}, "notes_on_the_results": {"notes": ["The mean ε₁ first rises through zero at 0.76 eV, but with an ε₂ of 14 that is too damped to count as a plasmon. The lowest zero that is sharp, or has little loss, is the plasmon at 14.48 eV.", "Up to 8 eV, the mean ε₂ of the transitions between bands has local peaks of 3.1 at 3.0 eV, 7.0 at 4.5 eV and 7.3 at 6.4 eV. It is already over 1 at 0.3 eV, the lowest energy that is looked at, so no onset is given. A clear window, in which it stays under 1 just above the plasmon, is looked for only where the plasmon lies under 5 eV.", "Between 0.5 and 5 eV, a small sphere of it in water absorbs with its most prominent peak at 1.64 eV, where its cross-section for each volume is 33 μm² per μm³ and ε is −1.5 + 4.3i. The sphere's plasmon needs ε₁ near −3.5 and a small ε₂."]}, "run_times": {"this_property": ["r²SCAN+rVV10 single point with independent-particle optics (28 atoms, 4×4×4 k-mesh, 579 bands, k·p interpolation between the k-points): 2.3 min on 16 vCPUs (AMD EPYC)."]}}